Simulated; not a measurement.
{"material": "amorphous Mg₀.₆Ca₀.₄O₁ on 4H-SiC", "family": "amorphous insulators on GaN and silicon carbide", "design": {"channel": "4H-SiC", "host": "Mg", "guest": "Ca", "share": 0.4, "nitrogen": 0}, "what": "one periodic stack of amorphous Mg₀.₆Ca₀.₄O₁ and 4H-SiC(0001), with two interfaces", "formula": "Ca23Mg34C120H24O69Si120", "method": "Quenched from the melt with the learned potential PET-MAD, and partly relaxed in r²SCAN with the channel's inner planes held. The barriers use this stack's line-up, HSE06 edges for the channel, and dielectric-dependent PBE0 edges for the vibrating glass. The channel is two mirrored halves, whose backs are capped with hydrogen and face each other across a gap.", "check_against_measurements": {"summary": "Barriers for holes were compared with 18 photoemission values from three groups, mostly of simple oxides on GaN. A change of insulator within one group's values was 0.63 eV off, against 1.03 eV for predicting no change, but among the metal oxides alone it was hardly better than predicting no change. Barriers for electrons failed the same check (1.6 eV off, no better than no change), and oxynitrides, the interface's own dipole and the other properties are unchecked.", "properties": {"barrier for holes": {"bar": "missed, with an error in a change of 0.63 eV, where 0.5 was allowed and predicting no change gives 1.03", "least_change_taken_as_resolved": "0.65 eV"}}, "failed": {"barrier for electrons": "an error in a change of 1.63 eV, against a bar of 0.50 and 1.60 for predicting no change"}}, "known_limit": "Against 12 measured cases on GaN and SiC, ten of this method's conduction edges were within about 0.8 eV, as often high as low. MgO's was about 3 eV too low, and that of an oxide of Al and Ti 1.5 eV too high. So a change in the barrier for electrons between insulators was no better than predicting none.", "caveats": ["By our own rule, a cell is partly crystallised if its cations' strongest Bragg peak is over half a perfect crystal's. Glassy ones have 0.15 to 0.4 of it, and some lie between.", "The hybrid's gaps of these glasses can miss those of real films by about 2 eV either way. Silica's is 9.9 eV against a measured 8.9 (Afanas'ev and Stesmans, 2000), and MgO's barriers on GaN are 2.3 eV for holes and 0.1 for electrons, against a measured 1.2 and 2.8 (Supardan and colleagues, 2019)."], "why_null": "On GaN, this method put the conduction edge about 3 eV too low for MgO, and 1.5 eV too high for an oxide of Al and Ti, so it gives no barrier for electrons for insulators like those.", "quench_ps": 13.8, "partly_crystallised": false, "strongest_bragg_peak_of_the_cations": 0.289, "barriers_ev": {"electrons": null, "holes": 3.316}, "r2scan_gap_at_one_k_point_ev": 0.164, "largest_force_left_ev_angstrom": 0.052, "structure_from_learned_potential": {"lattice_angstrom": [[9.228, 5.328, 0.0], [-9.228, 5.328, 0.0], [0.0, 0.0, 48.87]], "sites_fractional": [["Si", 0.0048, 0.5003, 0.5604], ["Si", 0.1654, 0.8321, 0.5613], ["Si", 0.0022, 0.9998, 0.5617], ["Si", 0.1695, 0.3362, 0.5624], ["Si", 0.3356, 0.6693, 0.5602], ["Si", 0.3401, 0.1713, 0.5632], ["Si", 0.5045, 0.5001, 0.5625], ["Si", 0.6655, 0.8321, 0.5609], ["Si", 0.5048, 0.003, 0.5616], ["Si", 0.6744, 0.3346, 0.5607], ["Si", 0.8355, 0.6662, 0.5618], ["Si", 0.8364, 0.1696, 0.5609], ["C", 0.1696, 0.6692, 0.5475], ["C", 0.3348, 0.002, 0.5496], ["C", 0.1709, 0.1683, 0.5496], ["C", 0.3378, 0.5014, 0.5489], ["C", 0.5021, 0.8356, 0.5477], ["C", 0.5038, 0.3347, 0.5489], ["C", 0.6678, 0.666, 0.5486], ["C", 0.8347, 0.9993, 0.5487], ["C", 0.6689, 0.1669, 0.5475], ["C", 0.8379, 0.5021, 0.5478], ["C", 0.0011, 0.8337, 0.5482], ["C", 0.0043, 0.3339, 0.5476], ["Si", 0.167, 0.6672, 0.5092], ["Si", 0.3334, 0.0007, 0.51], ["Si", 0.1676, 0.167, 0.5101], ["Si", 0.3341, 0.5, 0.5098], ["Si", 0.5005, 0.834, 0.5093], ["Si", 0.5002, 0.3335, 0.5098], ["Si", 0.6665, 0.6662, 0.5097], ["Si", 0.8335, 0.9998, 0.5097], ["Si", 0.6669, 0.1666, 0.5093], ["Si", 0.8341, 0.5005, 0.5094], ["Si", 1.0, 0.8332, 0.5095], ["Si", 0.0008, 0.3333, 0.5094], ["C", 0.1667, 0.5, 0.4965], ["C", 0.3333, 0.8333, 0.4965], ["C", 0.1667, 1.0, 0.4965], ["C", 0.3333, 0.3333, 0.4965], ["C", 0.5, 0.6667, 0.4965], ["C", 0.5, 0.1667, 0.4965], ["C", 0.6667, 0.5, 0.4965], ["C", 0.8333, 0.8333, 0.4965], ["C", 0.6667, 1.0, 0.4965], ["C", 0.8333, 0.3333, 0.4965], ["C", 0.0, 0.6667, 0.4965], ["C", 0.0, 0.1667, 0.4965], ["Si", 0.1667, 0.5, 0.4577], ["Si", 0.3333, 0.8333, 0.4577], ["Si", 0.1667, 1.0, 0.4577], ["Si", 0.3333, 0.3333, 0.4577], ["Si", 0.5, 0.6667, 0.4577], ["Si", 0.5, 0.1667, 0.4577], ["Si", 0.6667, 0.5, 0.4577], ["Si", 0.8333, 0.8333, 0.4577], ["Si", 0.6667, 1.0, 0.4577], ["Si", 0.8333, 0.3333, 0.4577], ["Si", 0.0, 0.6667, 0.4577], ["Si", 0.0, 0.1667, 0.4577], ["C", 0.1667, 0.6667, 0.4448], ["C", 0.3333, 0.0, 0.4448], ["C", 0.1667, 0.1667, 0.4448], ["C", 0.3333, 0.5, 0.4448], ["C", 0.5, 0.8333, 0.4448], ["C", 0.5, 0.3333, 0.4448], ["C", 0.6667, 0.6667, 0.4448], ["C", 0.8333, 0.0, 0.4448], ["C", 0.6667, 0.1667, 0.4448], ["C", 0.8333, 0.5, 0.4448], ["C", 0.0, 0.8333, 0.4448], ["C", 0.0, 0.3333, 0.4448], ["Si", 0.1667, 0.6667, 0.4062], ["Si", 0.3333, 0.0, 0.4062], ["Si", 0.1667, 0.1667, 0.4062], ["Si", 0.3333, 0.5, 0.4062], ["Si", 0.5, 0.8333, 0.4062], ["Si", 0.5, 0.3333, 0.4062], ["Si", 0.6667, 0.6667, 0.4062], ["Si", 0.8333, 0.0, 0.4062], ["Si", 0.6667, 0.1667, 0.4062], ["Si", 0.8333, 0.5, 0.4062], ["Si", 0.0, 0.8333, 0.4062], ["Si", 0.0, 0.3333, 0.4062], ["C", 1.0, 0.5, 0.3934], ["C", 0.1667, 0.8333, 0.3934], ["C", 0.0, 0.0, 0.3934], ["C", 0.1667, 0.3333, 0.3934], ["C", 0.3333, 0.6667, 0.3934], ["C", 0.3333, 0.1667, 0.3934], ["C", 0.5, 0.5, 0.3934], ["C", 0.6667, 0.8333, 0.3934], ["C", 0.5, 1.0, 0.3934], ["C", 0.6667, 0.3333, 0.3934], ["C", 0.8333, 0.6667, 0.3934], ["C", 0.8333, 0.1667, 0.3934], ["Si", 1.0, 0.5, 0.3547], ["Si", 0.1667, 0.8333, 0.3547], ["Si", 0.0, 0.0, 0.3547], ["Si", 0.1667, 0.3333, 0.3547], ["Si", 0.3333, 0.6667, 0.3547], ["Si", 0.3333, 0.1667, 0.3547], ["Si", 0.5, 0.5, 0.3547], ["Si", 0.6667, 0.8333, 0.3547], ["Si", 0.5, 1.0, 0.3547], ["Si", 0.6667, 0.3333, 0.3547], ["Si", 0.8333, 0.6667, 0.3547], ["Si", 0.8333, 0.1667, 0.3547], ["C", 0.1667, 0.6667, 0.3418], ["C", 0.3333, 0.0, 0.3418], ["C", 0.1667, 0.1667, 0.3418], ["C", 0.3333, 0.5, 0.3418], ["C", 0.5, 0.8333, 0.3418], ["C", 0.5, 0.3333, 0.3418], ["C", 0.6667, 0.6667, 0.3418], ["C", 0.8333, 0.0, 0.3418], ["C", 0.6667, 0.1667, 0.3418], ["C", 0.8333, 0.5, 0.3418], ["C", 0.0, 0.8333, 0.3418], ["C", 0.0, 0.3333, 0.3418], ["H", 0.1667, 0.6667, 0.3199], ["H", 0.3333, 0.0, 0.3199], ["H", 0.1667, 0.1667, 0.3199], ["H", 0.3333, 0.5, 0.3199], ["H", 0.5, 0.8333, 0.3199], ["H", 0.5, 0.3333, 0.3199], ["H", 0.6667, 0.6667, 0.3199], ["H", 0.8333, 0.0, 0.3199], ["H", 0.6667, 0.1667, 0.3199], ["H", 0.8333, 0.5, 0.3199], ["H", 0.0, 0.8333, 0.3199], ["H", 0.0, 0.3333, 0.3199], ["Si", 0.9968, 0.5001, 0.9997], ["Si", 0.164, 0.8359, 0.9989], ["Si", 0.9998, 0.0015, 0.9993], ["Si", 0.1656, 0.3366, 0.0005], ["Si", 0.331, 0.6678, 0.9987], ["Si", 0.3334, 0.1679, 0.0001], ["Si", 0.4999, 0.5014, 0.001], ["Si", 0.6651, 0.8315, 0.9991], ["Si", 0.4961, 0.9997, 0.9992], ["Si", 0.67, 0.3368, 0.0001], ["Si", 0.8297, 0.6688, 0.001], ["Si", 0.8324, 0.1641, 0.0], ["C", 0.1642, 0.6683, 0.0119], ["C", 0.3311, 1.0, 0.0126], ["C", 0.1669, 0.1691, 0.0126], ["C", 0.3317, 0.5023, 0.0129], ["C", 0.4984, 0.8341, 0.0119], ["C", 0.5006, 0.3331, 0.0129], ["C", 0.6645, 0.668, 0.0139], ["C", 0.8325, 0.9989, 0.0125], ["C", 0.6653, 0.1654, 0.0122], ["C", 0.8335, 0.5024, 0.0133], ["C", 0.9999, 0.8357, 0.0127], ["C", 0.9972, 0.3334, 0.0129], ["Si", 0.1662, 0.6671, 0.051], ["Si", 0.3328, 0.9997, 0.0513], ["Si", 0.1668, 0.1671, 0.0514], ["Si", 0.333, 0.5008, 0.0514], ["Si", 0.4997, 0.8334, 0.051], ["Si", 0.5002, 0.3331, 0.0515], ["Si", 0.6663, 0.6672, 0.0518], ["Si", 0.8332, 0.9996, 0.0513], ["Si", 0.6663, 0.1661, 0.0512], ["Si", 0.8335, 0.5003, 0.0516], ["Si", 0.0004, 0.834, 0.0513], ["Si", 0.9994, 0.3333, 0.0515], ["C", 0.1667, 0.5, 0.0643], ["C", 0.3333, 0.8333, 0.0643], ["C", 0.1667, 1.0, 0.0643], ["C", 0.3333, 0.3333, 0.0643], ["C", 0.5, 0.6667, 0.0643], ["C", 0.5, 0.1667, 0.0643], ["C", 0.6667, 0.5, 0.0643], ["C", 0.8333, 0.8333, 0.0643], ["C", 0.6667, 1.0, 0.0643], ["C", 0.8333, 0.3333, 0.0643], ["C", 0.0, 0.6667, 0.0643], ["C", 0.0, 0.1667, 0.0643], ["Si", 0.1667, 0.5, 0.103], ["Si", 0.3333, 0.8333, 0.103], ["Si", 0.1667, 1.0, 0.103], ["Si", 0.3333, 0.3333, 0.103], ["Si", 0.5, 0.6667, 0.103], ["Si", 0.5, 0.1667, 0.103], ["Si", 0.6667, 0.5, 0.103], ["Si", 0.8333, 0.8333, 0.103], ["Si", 0.6667, 1.0, 0.103], ["Si", 0.8333, 0.3333, 0.103], ["Si", 0.0, 0.6667, 0.103], ["Si", 0.0, 0.1667, 0.103], ["C", 0.1667, 0.6667, 0.1159], ["C", 0.3333, 0.0, 0.1159], ["C", 0.1667, 0.1667, 0.1159], ["C", 0.3333, 0.5, 0.1159], ["C", 0.5, 0.8333, 0.1159], ["C", 0.5, 0.3333, 0.1159], ["C", 0.6667, 0.6667, 0.1159], ["C", 0.8333, 0.0, 0.1159], ["C", 0.6667, 0.1667, 0.1159], ["C", 0.8333, 0.5, 0.1159], ["C", 0.0, 0.8333, 0.1159], ["C", 0.0, 0.3333, 0.1159], ["Si", 0.1667, 0.6667, 0.1546], ["Si", 0.3333, 0.0, 0.1546], ["Si", 0.1667, 0.1667, 0.1546], ["Si", 0.3333, 0.5, 0.1546], ["Si", 0.5, 0.8333, 0.1546], ["Si", 0.5, 0.3333, 0.1546], ["Si", 0.6667, 0.6667, 0.1546], ["Si", 0.8333, 0.0, 0.1546], ["Si", 0.6667, 0.1667, 0.1546], ["Si", 0.8333, 0.5, 0.1546], ["Si", 0.0, 0.8333, 0.1546], ["Si", 0.0, 0.3333, 0.1546], ["C", 1.0, 0.5, 0.1673], ["C", 0.1667, 0.8333, 0.1673], ["C", 0.0, 0.0, 0.1673], ["C", 0.1667, 0.3333, 0.1673], ["C", 0.3333, 0.6667, 0.1673], ["C", 0.3333, 0.1667, 0.1673], ["C", 0.5, 0.5, 0.1673], ["C", 0.6667, 0.8333, 0.1673], ["C", 0.5, 1.0, 0.1673], ["C", 0.6667, 0.3333, 0.1673], ["C", 0.8333, 0.6667, 0.1673], ["C", 0.8333, 0.1667, 0.1673], ["Si", 1.0, 0.5, 0.2061], ["Si", 0.1667, 0.8333, 0.2061], ["Si", 0.0, 0.0, 0.2061], ["Si", 0.1667, 0.3333, 0.2061], ["Si", 0.3333, 0.6667, 0.2061], ["Si", 0.3333, 0.1667, 0.2061], ["Si", 0.5, 0.5, 0.2061], ["Si", 0.6667, 0.8333, 0.2061], ["Si", 0.5, 1.0, 0.2061], ["Si", 0.6667, 0.3333, 0.2061], ["Si", 0.8333, 0.6667, 0.2061], ["Si", 0.8333, 0.1667, 0.2061], ["C", 0.1667, 0.6667, 0.219], ["C", 0.3333, 0.0, 0.219], ["C", 0.1667, 0.1667, 0.219], ["C", 0.3333, 0.5, 0.219], ["C", 0.5, 0.8333, 0.219], ["C", 0.5, 0.3333, 0.219], ["C", 0.6667, 0.6667, 0.219], ["C", 0.8333, 0.0, 0.219], ["C", 0.6667, 0.1667, 0.219], ["C", 0.8333, 0.5, 0.219], ["C", 0.0, 0.8333, 0.219], ["C", 0.0, 0.3333, 0.219], ["H", 0.1667, 0.6667, 0.2409], ["H", 0.3333, 0.0, 0.2409], ["H", 0.1667, 0.1667, 0.2409], ["H", 0.3333, 0.5, 0.2409], ["H", 0.5, 0.8333, 0.2409], ["H", 0.5, 0.3333, 0.2409], ["H", 0.6667, 0.6667, 0.2409], ["H", 0.8333, 0.0, 0.2409], ["H", 0.6667, 0.1667, 0.2409], ["H", 0.8333, 0.5, 0.2409], ["H", 0.0, 0.8333, 0.2409], ["H", 0.0, 0.3333, 0.2409], ["O", 0.5132, 0.188, 0.8652], ["O", 0.6846, 0.3359, 0.5936], ["Ca", 0.9126, 0.0549, 0.7355], ["O", 0.4047, 0.381, 0.7316], ["Mg", 0.2049, 0.7529, 0.7615], ["O", 0.8237, 0.673, 0.9682], ["O", 0.0342, 0.6878, 0.7852], ["Ca", 0.6498, 0.983, 0.9386], ["O", 0.7757, 0.5983, 0.9072], ["O", 0.5792, 0.7378, 0.7068], ["Mg", 0.1539, 0.5023, 0.7215], ["O", 0.4046, 0.9129, 0.6939], ["Mg", 0.5164, 0.1964, 0.9464], ["Mg", 0.4647, 0.7725, 0.671], ["Mg", 0.3994, 0.4978, 0.7627], ["Ca", 0.3287, 0.9826, 0.6219], ["Mg", 0.5017, 0.0507, 0.8933], ["O", 0.8748, 0.8339, 0.7489], ["O", 0.9968, 0.3447, 0.9185], ["Ca", 0.3399, 0.5216, 0.6223], ["Mg", 0.8301, 0.5033, 0.6738], ["Ca", 0.0259, 0.6024, 0.8277], ["O", 0.6185, 0.599, 0.7701], ["O", 0.3111, 0.4984, 0.9119], ["O", 0.1836, 0.6145, 0.8658], ["O", 0.4845, 0.0, 0.965], ["O", 0.9906, 0.5856, 0.6469], ["Mg", 0.3336, 0.666, 0.8947], ["O", 0.0037, 0.9962, 0.5954], ["O", 0.7432, 0.5696, 0.8288], ["Mg", 0.8487, 0.2763, 0.7262], ["Mg", 0.1014, 0.0482, 0.6759], ["O", 0.6647, 0.8294, 0.9658], ["O", 0.1808, 0.343, 0.5957], ["Ca", 0.6542, 0.6479, 0.9395], ["O", 0.1555, 0.6651, 0.9172], ["O", 0.0164, 0.5021, 0.5932], ["O", 0.2631, 0.9817, 0.9032], ["Mg", 0.738, 0.7562, 0.6757], ["Mg", 0.2821, 0.9445, 0.7192], ["Mg", 0.8105, 0.0463, 0.6766], ["O", 0.8774, 0.2007, 0.764], ["Ca", 0.9654, 0.6597, 0.9397], ["Ca", 0.1638, 0.7031, 0.677], ["O", 0.3566, 0.1839, 0.5981], ["O", 0.1598, 0.3418, 0.9668], ["O", 0.1646, 0.8461, 0.9644], ["Ca", 0.3494, 0.1996, 0.8225], ["O", 0.8414, 0.4438, 0.8729], ["Mg", 0.8236, 0.621, 0.8674], ["O", 0.2332, 0.2687, 0.6728], ["Ca", 0.8894, 0.5645, 0.7372], ["Mg", 0.7651, 0.2804, 0.7815], ["Ca", 0.5875, 0.1173, 0.6737], ["Ca", 0.8245, 0.0091, 0.6203], ["O", 0.2578, 0.5519, 0.6862], ["Ca", 0.0574, 0.9836, 0.8804], ["Mg", 0.6706, 0.3685, 0.8988], ["Mg", 0.1641, 0.5048, 0.9429], ["Mg", 0.1467, 0.6584, 0.6156], ["O", 0.3549, 0.3743, 0.7967], ["Ca", 0.0782, 0.362, 0.7851], ["O", 0.1524, 0.8228, 0.5953], ["Ca", 0.4892, 0.2415, 0.7541], ["O", 0.3356, 0.1644, 0.9662], ["Mg", 0.1712, 0.0198, 0.9434], ["O", 0.011, 0.0139, 0.9659], ["Ca", 0.1537, 0.3207, 0.8863], ["Mg", 0.8322, 0.3142, 0.9447], ["Mg", 0.3573, 0.187, 0.8867], ["Mg", 0.9836, 0.8433, 0.7158], ["Ca", 0.1642, 0.1724, 0.6226], ["O", 0.3351, 0.6759, 0.5937], ["O", 0.6323, 0.9539, 0.6523], ["O", 0.9536, 0.4577, 0.7043], ["Mg", 0.9877, 0.8256, 0.6192], ["O", 0.5047, 0.9994, 0.595], ["Mg", 0.0103, 0.1781, 0.9454], ["O", 0.9095, 0.3742, 0.8114], ["O", 0.6828, 0.3358, 0.9668], ["Mg", 0.0176, 0.4951, 0.8915], ["O", 0.8304, 0.8159, 0.6411], ["Ca", 0.8577, 0.3495, 0.6224], ["O", 0.3251, 0.767, 0.6411], ["O", 0.7295, 0.0944, 0.7081], ["Mg", 0.5783, 0.4743, 0.8017], ["O", 0.5709, 0.2784, 0.7992], ["O", 0.5001, 0.4998, 0.9683], ["O", 0.8328, 0.6716, 0.595], ["O", 0.652, 0.3381, 0.6531], ["O", 0.1212, 0.1419, 0.9168], ["O", 0.722, 0.3353, 0.7465], ["O", 0.4586, 0.8626, 0.9082], ["O", 0.6504, 0.8225, 0.5949], ["Mg", 0.317, 0.8235, 0.9427], ["Mg", 0.6775, 0.6786, 0.6168], ["Ca", 0.8578, 0.7411, 0.7903], ["O", 0.7918, 0.6352, 0.7017], ["Mg", 0.5005, 0.8437, 0.6156], ["O", 0.1722, 0.0418, 0.7141], ["O", 0.022, 0.7798, 0.8621], ["O", 0.9042, 0.9479, 0.6931], ["O", 0.5344, 0.6349, 0.6509], ["O", 0.8386, 0.1765, 0.5937], ["Ca", 0.3412, 0.3523, 0.9401], ["Ca", 0.7094, 0.322, 0.8373], ["Ca", 0.5369, 0.9081, 0.7288], ["O", 0.1496, 0.9721, 0.6454], ["Mg", 0.2283, 0.2442, 0.7144], ["O", 0.2417, 0.5676, 0.7586], ["O", 0.3183, 0.6688, 0.9654], ["O", 0.3791, 0.9578, 0.7538], ["O", 0.4815, 0.3017, 0.9158], ["O", 0.9911, 0.4929, 0.9658], ["Ca", 0.4419, 0.4926, 0.6877], ["O", 0.219, 0.1841, 0.8604], ["O", 0.5139, 0.4984, 0.5974], ["Mg", 0.1792, 0.7885, 0.8836], ["O", 0.8369, 0.16, 0.9658], ["Mg", 0.5509, 0.3456, 0.6163], ["Mg", 0.091, 0.343, 0.6774], ["Mg", 0.686, 0.6854, 0.7331], ["O", 0.6599, 0.1879, 0.9189], ["O", 0.0703, 0.2859, 0.7192], ["O", 0.1116, 0.7521, 0.724], ["O", 0.9453, 0.2022, 0.6528]]}, "structure_after_r2scan": {"lattice_angstrom": [[9.228, 5.328, 0.0], [-9.228, 5.328, 0.0], [0.0, 0.0, 48.87]], "sites_fractional": [["Si", 0.0025, 0.4987, 0.5598], ["Si", 0.1637, 0.8296, 0.5609], ["Si", 0.0004, 0.998, 0.5612], ["Si", 0.1677, 0.3344, 0.5621], ["Si", 0.3336, 0.6671, 0.5598], ["Si", 0.3378, 0.1688, 0.5627], ["Si", 0.503, 0.4983, 0.5618], ["Si", 0.6635, 0.8298, 0.5606], ["Si", 0.5029, 0.0011, 0.5614], ["Si", 0.6719, 0.3333, 0.5601], ["Si", 0.8341, 0.6646, 0.5613], ["Si", 0.8348, 0.1682, 0.561], ["C", 0.1679, 0.6671, 0.5473], ["C", 0.3332, 0.9998, 0.5495], ["C", 0.1691, 0.1669, 0.5495], ["C", 0.3361, 0.4997, 0.5488], ["C", 0.5005, 0.8338, 0.5477], ["C", 0.5019, 0.3328, 0.5486], ["C", 0.6667, 0.6647, 0.5484], ["C", 0.8329, 0.998, 0.5488], ["C", 0.6676, 0.1656, 0.5476], ["C", 0.8359, 0.5005, 0.5475], ["C", 0.9999, 0.8323, 0.548], ["C", 0.0023, 0.3322, 0.5476], ["Si", 0.1667, 0.6669, 0.5091], ["Si", 0.3331, 0.0002, 0.5099], ["Si", 0.1673, 0.1667, 0.51], ["Si", 0.3339, 0.4997, 0.5097], ["Si", 0.5002, 0.8337, 0.5092], ["Si", 0.4999, 0.3332, 0.5096], ["Si", 0.6664, 0.666, 0.5095], ["Si", 0.8331, 0.9996, 0.5097], ["Si", 0.6668, 0.1663, 0.5093], ["Si", 0.8339, 0.5002, 0.5093], ["Si", 0.9999, 0.8329, 0.5094], ["Si", 0.0005, 0.3329, 0.5094], ["C", 0.1667, 0.5, 0.4965], ["C", 0.3333, 0.8333, 0.4965], ["C", 0.1667, 1.0, 0.4965], ["C", 0.3333, 0.3333, 0.4965], ["C", 0.5, 0.6667, 0.4965], ["C", 0.5, 0.1667, 0.4965], ["C", 0.6667, 0.5, 0.4965], ["C", 0.8333, 0.8333, 0.4965], ["C", 0.6667, 1.0, 0.4965], ["C", 0.8333, 0.3333, 0.4965], ["C", 0.0, 0.6667, 0.4965], ["C", 0.0, 0.1667, 0.4965], ["Si", 0.1667, 0.5, 0.4577], ["Si", 0.3333, 0.8333, 0.4577], ["Si", 0.1667, 1.0, 0.4577], ["Si", 0.3333, 0.3333, 0.4577], ["Si", 0.5, 0.6667, 0.4577], ["Si", 0.5, 0.1667, 0.4577], ["Si", 0.6667, 0.5, 0.4577], ["Si", 0.8333, 0.8333, 0.4577], ["Si", 0.6667, 1.0, 0.4577], ["Si", 0.8333, 0.3333, 0.4577], ["Si", 0.0, 0.6667, 0.4577], ["Si", 0.0, 0.1667, 0.4577], ["C", 0.1667, 0.6667, 0.4448], ["C", 0.3333, 0.0, 0.4448], ["C", 0.1667, 0.1667, 0.4448], ["C", 0.3333, 0.5, 0.4448], ["C", 0.5, 0.8333, 0.4448], ["C", 0.5, 0.3333, 0.4448], ["C", 0.6667, 0.6667, 0.4448], ["C", 0.8333, 0.0, 0.4448], ["C", 0.6667, 0.1667, 0.4448], ["C", 0.8333, 0.5, 0.4448], ["C", 0.0, 0.8333, 0.4448], ["C", 0.0, 0.3333, 0.4448], ["Si", 0.1667, 0.6667, 0.4062], ["Si", 0.3333, 0.0, 0.4062], ["Si", 0.1667, 0.1667, 0.4062], ["Si", 0.3333, 0.5, 0.4062], ["Si", 0.5, 0.8333, 0.4062], ["Si", 0.5, 0.3333, 0.4062], ["Si", 0.6667, 0.6667, 0.4062], ["Si", 0.8333, 0.0, 0.4062], ["Si", 0.6667, 0.1667, 0.4062], ["Si", 0.8333, 0.5, 0.4062], ["Si", 0.0, 0.8333, 0.4062], ["Si", 0.0, 0.3333, 0.4062], ["C", 1.0, 0.5, 0.3934], ["C", 0.1667, 0.8333, 0.3934], ["C", 0.0, 0.0, 0.3934], ["C", 0.1667, 0.3333, 0.3934], ["C", 0.3333, 0.6667, 0.3934], ["C", 0.3333, 0.1667, 0.3934], ["C", 0.5, 0.5, 0.3934], ["C", 0.6667, 0.8333, 0.3934], ["C", 0.5, 1.0, 0.3934], ["C", 0.6667, 0.3333, 0.3934], ["C", 0.8333, 0.6667, 0.3934], ["C", 0.8333, 0.1667, 0.3934], ["Si", 1.0, 0.5, 0.3547], ["Si", 0.1667, 0.8333, 0.3547], ["Si", 0.0, 0.0, 0.3547], ["Si", 0.1667, 0.3333, 0.3547], ["Si", 0.3333, 0.6667, 0.3547], ["Si", 0.3333, 0.1667, 0.3547], ["Si", 0.5, 0.5, 0.3547], ["Si", 0.6667, 0.8333, 0.3547], ["Si", 0.5, 1.0, 0.3547], ["Si", 0.6667, 0.3333, 0.3547], ["Si", 0.8333, 0.6667, 0.3547], ["Si", 0.8333, 0.1667, 0.3547], ["C", 0.1667, 0.6667, 0.3418], ["C", 0.3333, 0.0, 0.3418], ["C", 0.1667, 0.1667, 0.3418], ["C", 0.3333, 0.5, 0.3418], ["C", 0.5, 0.8333, 0.3418], ["C", 0.5, 0.3333, 0.3418], ["C", 0.6667, 0.6667, 0.3418], ["C", 0.8333, 0.0, 0.3418], ["C", 0.6667, 0.1667, 0.3418], ["C", 0.8333, 0.5, 0.3418], ["C", 0.0, 0.8333, 0.3418], ["C", 0.0, 0.3333, 0.3418], ["H", 0.1667, 0.6667, 0.3199], ["H", 0.3333, 0.0, 0.3199], ["H", 0.1667, 0.1667, 0.3199], ["H", 0.3333, 0.5, 0.3199], ["H", 0.5, 0.8333, 0.3199], ["H", 0.5, 0.3333, 0.3199], ["H", 0.6667, 0.6667, 0.3199], ["H", 0.8333, 0.0, 0.3199], ["H", 0.6667, 0.1667, 0.3199], ["H", 0.8333, 0.5, 0.3199], ["H", 0.0, 0.8333, 0.3199], ["H", 0.0, 0.3333, 0.3199], ["Si", 0.9968, 0.4992, 0.9998], ["Si", 0.1634, 0.8347, 0.9993], ["Si", 0.9988, 0.9999, 0.9994], ["Si", 0.1657, 0.3355, 0.0004], ["Si", 0.3309, 0.6669, 0.9987], ["Si", 0.3328, 0.1673, 0.0002], ["Si", 0.4993, 0.5002, 0.0008], ["Si", 0.6649, 0.8316, 0.9994], ["Si", 0.4951, 0.9989, 0.9994], ["Si", 0.6696, 0.3365, 0.9998], ["Si", 0.8293, 0.6679, 0.001], ["Si", 0.832, 0.1629, 0.0002], ["C", 0.1643, 0.6673, 0.0118], ["C", 0.3306, 0.9995, 0.0125], ["C", 0.1662, 0.168, 0.0124], ["C", 0.3318, 0.5015, 0.0126], ["C", 0.4978, 0.8336, 0.0118], ["C", 0.5004, 0.3326, 0.0127], ["C", 0.6639, 0.6671, 0.0136], ["C", 0.8322, 0.9982, 0.0126], ["C", 0.665, 0.1652, 0.0119], ["C", 0.8332, 0.5015, 0.013], ["C", 0.9991, 0.8346, 0.0126], ["C", 0.9973, 0.3326, 0.0126], ["Si", 0.1661, 0.6668, 0.051], ["Si", 0.3327, 0.9996, 0.0514], ["Si", 0.1666, 0.1669, 0.0513], ["Si", 0.333, 0.5006, 0.0514], ["Si", 0.4995, 0.8332, 0.051], ["Si", 0.5002, 0.333, 0.0514], ["Si", 0.666, 0.6669, 0.0517], ["Si", 0.8331, 0.9994, 0.0513], ["Si", 0.6662, 0.166, 0.0512], ["Si", 0.8333, 0.5001, 0.0516], ["Si", 0.0001, 0.8337, 0.0514], ["Si", 0.9994, 0.3331, 0.0515], ["C", 0.1667, 0.5, 0.0643], ["C", 0.3333, 0.8333, 0.0643], ["C", 0.1667, 1.0, 0.0643], ["C", 0.3333, 0.3333, 0.0643], ["C", 0.5, 0.6667, 0.0643], ["C", 0.5, 0.1667, 0.0643], ["C", 0.6667, 0.5, 0.0643], ["C", 0.8333, 0.8333, 0.0643], ["C", 0.6667, 1.0, 0.0643], ["C", 0.8333, 0.3333, 0.0643], ["C", 0.0, 0.6667, 0.0643], ["C", 0.0, 0.1667, 0.0643], ["Si", 0.1667, 0.5, 0.103], ["Si", 0.3333, 0.8333, 0.103], ["Si", 0.1667, 1.0, 0.103], ["Si", 0.3333, 0.3333, 0.103], ["Si", 0.5, 0.6667, 0.103], ["Si", 0.5, 0.1667, 0.103], ["Si", 0.6667, 0.5, 0.103], ["Si", 0.8333, 0.8333, 0.103], ["Si", 0.6667, 1.0, 0.103], ["Si", 0.8333, 0.3333, 0.103], ["Si", 0.0, 0.6667, 0.103], ["Si", 0.0, 0.1667, 0.103], ["C", 0.1667, 0.6667, 0.1159], ["C", 0.3333, 0.0, 0.1159], ["C", 0.1667, 0.1667, 0.1159], ["C", 0.3333, 0.5, 0.1159], ["C", 0.5, 0.8333, 0.1159], ["C", 0.5, 0.3333, 0.1159], ["C", 0.6667, 0.6667, 0.1159], ["C", 0.8333, 0.0, 0.1159], ["C", 0.6667, 0.1667, 0.1159], ["C", 0.8333, 0.5, 0.1159], ["C", 0.0, 0.8333, 0.1159], ["C", 0.0, 0.3333, 0.1159], ["Si", 0.1667, 0.6667, 0.1546], ["Si", 0.3333, 0.0, 0.1546], ["Si", 0.1667, 0.1667, 0.1546], ["Si", 0.3333, 0.5, 0.1546], ["Si", 0.5, 0.8333, 0.1546], ["Si", 0.5, 0.3333, 0.1546], ["Si", 0.6667, 0.6667, 0.1546], ["Si", 0.8333, 0.0, 0.1546], ["Si", 0.6667, 0.1667, 0.1546], ["Si", 0.8333, 0.5, 0.1546], ["Si", 0.0, 0.8333, 0.1546], ["Si", 0.0, 0.3333, 0.1546], ["C", 1.0, 0.5, 0.1673], ["C", 0.1667, 0.8333, 0.1673], ["C", 0.0, 0.0, 0.1673], ["C", 0.1667, 0.3333, 0.1673], ["C", 0.3333, 0.6667, 0.1673], ["C", 0.3333, 0.1667, 0.1673], ["C", 0.5, 0.5, 0.1673], ["C", 0.6667, 0.8333, 0.1673], ["C", 0.5, 1.0, 0.1673], ["C", 0.6667, 0.3333, 0.1673], ["C", 0.8333, 0.6667, 0.1673], ["C", 0.8333, 0.1667, 0.1673], ["Si", 1.0, 0.5, 0.2061], ["Si", 0.1667, 0.8333, 0.2061], ["Si", 0.0, 0.0, 0.2061], ["Si", 0.1667, 0.3333, 0.2061], ["Si", 0.3333, 0.6667, 0.2061], ["Si", 0.3333, 0.1667, 0.2061], ["Si", 0.5, 0.5, 0.2061], ["Si", 0.6667, 0.8333, 0.2061], ["Si", 0.5, 1.0, 0.2061], ["Si", 0.6667, 0.3333, 0.2061], ["Si", 0.8333, 0.6667, 0.2061], ["Si", 0.8333, 0.1667, 0.2061], ["C", 0.1667, 0.6667, 0.219], ["C", 0.3333, 0.0, 0.219], ["C", 0.1667, 0.1667, 0.219], ["C", 0.3333, 0.5, 0.219], ["C", 0.5, 0.8333, 0.219], ["C", 0.5, 0.3333, 0.219], ["C", 0.6667, 0.6667, 0.219], ["C", 0.8333, 0.0, 0.219], ["C", 0.6667, 0.1667, 0.219], ["C", 0.8333, 0.5, 0.219], ["C", 0.0, 0.8333, 0.219], ["C", 0.0, 0.3333, 0.219], ["H", 0.1667, 0.6667, 0.2409], ["H", 0.3333, 0.0, 0.2409], ["H", 0.1667, 0.1667, 0.2409], ["H", 0.3333, 0.5, 0.2409], ["H", 0.5, 0.8333, 0.2409], ["H", 0.5, 0.3333, 0.2409], ["H", 0.6667, 0.6667, 0.2409], ["H", 0.8333, 0.0, 0.2409], ["H", 0.6667, 0.1667, 0.2409], ["H", 0.8333, 0.5, 0.2409], ["H", 0.0, 0.8333, 0.2409], ["H", 0.0, 0.3333, 0.2409], ["O", 0.4835, 0.1516, 0.862], ["O", 0.6791, 0.3354, 0.5931], ["Ca", 0.9117, 0.0401, 0.7356], ["O", 0.4051, 0.3621, 0.732], ["Mg", 0.1973, 0.7341, 0.7617], ["O", 0.8236, 0.6713, 0.9681], ["O", 0.0256, 0.6677, 0.7855], ["Ca", 0.6467, 0.9827, 0.9397], ["O", 0.7749, 0.6042, 0.9073], ["O", 0.5732, 0.7232, 0.7075], ["Mg", 0.1463, 0.4803, 0.722], ["O", 0.3998, 0.8985, 0.6945], ["Mg", 0.514, 0.1917, 0.9468], ["Mg", 0.4638, 0.7624, 0.6707], ["Mg", 0.3943, 0.475, 0.763], ["Ca", 0.3242, 0.9788, 0.6214], ["Mg", 0.5034, 0.0499, 0.8935], ["O", 0.8706, 0.8167, 0.7495], ["O", 0.9945, 0.3388, 0.9181], ["Ca", 0.3394, 0.518, 0.6214], ["Mg", 0.8257, 0.4851, 0.6747], ["Ca", 0.016, 0.587, 0.8286], ["O", 0.6145, 0.5815, 0.7706], ["O", 0.3094, 0.4936, 0.9114], ["O", 0.1787, 0.6085, 0.8656], ["O", 0.4825, 0.999, 0.9648], ["O", 0.988, 0.5648, 0.6479], ["Mg", 0.3298, 0.6622, 0.8953], ["O", 0.0004, 0.993, 0.5949], ["O", 0.7369, 0.554, 0.8293], ["Mg", 0.839, 0.2578, 0.7275], ["Mg", 0.0819, 0.0368, 0.6743], ["O", 0.6644, 0.8309, 0.9659], ["O", 0.178, 0.3405, 0.5956], ["Ca", 0.6551, 0.653, 0.9409], ["O", 0.1533, 0.6604, 0.917], ["O", 0.0117, 0.5005, 0.5927], ["O", 0.2464, 0.969, 0.9046], ["Mg", 0.7341, 0.7392, 0.6754], ["Mg", 0.2737, 0.9274, 0.7195], ["Mg", 0.8032, 0.0268, 0.677], ["O", 0.8768, 0.1888, 0.7648], ["Ca", 0.9689, 0.6616, 0.9408], ["Ca", 0.1626, 0.6871, 0.6773], ["O", 0.3518, 0.1788, 0.5976], ["O", 0.161, 0.3398, 0.9665], ["O", 0.1638, 0.8436, 0.9646], ["Ca", 0.3465, 0.172, 0.8244], ["O", 0.8344, 0.4381, 0.8744], ["Mg", 0.8191, 0.6148, 0.8675], ["O", 0.2455, 0.2613, 0.6731], ["Ca", 0.8821, 0.5475, 0.7377], ["Mg", 0.761, 0.266, 0.7831], ["Ca", 0.5784, 0.1039, 0.6745], ["Ca", 0.8209, 0.0019, 0.6196], ["O", 0.2523, 0.5351, 0.6868], ["Ca", 0.0483, 0.973, 0.8821], ["Mg", 0.6769, 0.3797, 0.9029], ["Mg", 0.1641, 0.5016, 0.9435], ["Mg", 0.1456, 0.653, 0.6152], ["O", 0.353, 0.3457, 0.7961], ["Ca", 0.075, 0.3465, 0.7869], ["O", 0.1507, 0.8185, 0.5951], ["Ca", 0.4818, 0.2207, 0.756], ["O", 0.3354, 0.1639, 0.966], ["Mg", 0.1693, 0.0169, 0.9444], ["O", 0.0082, 0.0098, 0.9657], ["Ca", 0.152, 0.3154, 0.8864], ["Mg", 0.8335, 0.3122, 0.9456], ["Mg", 0.3443, 0.1703, 0.8869], ["Mg", 0.9776, 0.8257, 0.7157], ["Ca", 0.159, 0.1672, 0.6223], ["O", 0.3317, 0.6724, 0.5934], ["O", 0.629, 0.9485, 0.6523], ["O", 0.9457, 0.4376, 0.7059], ["Mg", 0.9854, 0.8242, 0.618], ["O", 0.5013, 0.996, 0.5948], ["Mg", 0.0101, 0.1752, 0.946], ["O", 0.9034, 0.3545, 0.8137], ["O", 0.6816, 0.3354, 0.9662], ["Mg", 0.0146, 0.4899, 0.8922], ["O", 0.8272, 0.8088, 0.641], ["Ca", 0.8483, 0.3497, 0.6206], ["O", 0.3227, 0.757, 0.6414], ["O", 0.7239, 0.0789, 0.7083], ["Mg", 0.574, 0.4523, 0.8021], ["O", 0.5734, 0.2604, 0.8005], ["O", 0.4995, 0.4974, 0.9679], ["O", 0.8314, 0.6689, 0.5945], ["O", 0.6475, 0.3257, 0.6535], ["O", 0.1212, 0.1401, 0.9168], ["O", 0.7153, 0.3182, 0.7479], ["O", 0.4577, 0.8612, 0.9076], ["O", 0.6468, 0.8173, 0.5947], ["Mg", 0.3149, 0.8211, 0.9433], ["Mg", 0.676, 0.6732, 0.6162], ["Ca", 0.8496, 0.7227, 0.7905], ["O", 0.7863, 0.6178, 0.702], ["Mg", 0.4961, 0.8391, 0.6149], ["O", 0.1621, 0.0221, 0.7132], ["O", 0.017, 0.7738, 0.8615], ["O", 0.8909, 0.9251, 0.6943], ["O", 0.5332, 0.6254, 0.6513], ["O", 0.8369, 0.1739, 0.594], ["Ca", 0.342, 0.3499, 0.9399], ["Ca", 0.7022, 0.3042, 0.8397], ["Ca", 0.5303, 0.8919, 0.729], ["O", 0.1431, 0.9633, 0.6449], ["Mg", 0.2313, 0.226, 0.7139], ["O", 0.2342, 0.5457, 0.7593], ["O", 0.3192, 0.6675, 0.9651], ["O", 0.3709, 0.9413, 0.7543], ["O", 0.4768, 0.2906, 0.9143], ["O", 0.9914, 0.4917, 0.9655], ["Ca", 0.4397, 0.4806, 0.6878], ["O", 0.2061, 0.1687, 0.8599], ["O", 0.5114, 0.4956, 0.5968], ["Mg", 0.1745, 0.7834, 0.8837], ["O", 0.8357, 0.1572, 0.9658], ["Mg", 0.5416, 0.3382, 0.6157], ["Mg", 0.0971, 0.3247, 0.6777], ["Mg", 0.6812, 0.6702, 0.7332], ["O", 0.6611, 0.1881, 0.9185], ["O", 0.0713, 0.266, 0.7188], ["O", 0.1054, 0.7338, 0.7244], ["O", 0.9651, 0.1644, 0.6545]]}, "definitions": "The barrier for holes is the channel's valence edge less the insulator's, and that for electrons is the insulator's conduction edge less the channel's. By our own rule, the glass's valence edge passes over one filled level for every 20 anions, which in oxides usually puts it 0.2 to 0.7 eV under the highest, and with nitrogen can put it further. Its conduction edge passes over up to as many empty levels that are spread over fewer than ten atoms.", "run_times": ["r²SCAN and HSE06 on the channel's crystal (8 atoms): 8 s on 16 vCPUs (Intel Xeon).", "melt, quench and vibrations of the glass with PET-MAD, 6 runs (120 atoms): 1,305 to 1,945 s each on 4 vCPUs (AMD EPYC, Intel Xeon).", "r²SCAN relaxation of the glass in the DFT code, 6 runs (120 atoms): 197 to 710 s each on 16 vCPUs (Intel Xeon).", "levels of the glass in the DFT code, once with HSE06 and twice with dielectric-dependent PBE0, 6 runs (120 atoms): 541 to 1,906 s each on 16 vCPUs (Intel Xeon).", "melt and quench of the insulator on the channel with PET-MAD, 10 runs (294 atoms): 985 to 1,802 s each on 16 vCPUs (AMD EPYC, Intel Xeon).", "r²SCAN relaxation of the stack in the DFT code, 10 runs (390 atoms): 245 to 599 s each on 16 vCPUs (Intel Xeon)."]}